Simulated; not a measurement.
{"material": "amorphous Sb₂₂Si₁₃Ge₁₂Se₃₂.₉S₂₀.₁", "family": "chalcogenide glasses", "design": {"Ge": 12, "As": 0, "Sb": 22, "Si": 13, "Ga": 0, "chalcogens": {"Se": 62, "S": 38}}, "nominal_atomic_percent": {"Sb": 22, "Si": 13, "Ge": 12, "Se": 32.86, "S": 20.14}, "method": "A learned potential (a NEP fitted to r²SCAN-D3) cooled 16 melts of about 400 atoms from 1400 K at 0.5 K/ps in LAMMPS. The melts were cooled under 0.1 GPa, which was then released. The densities and neighbours are the potential's, at 300 K, over the 16 that stayed amorphous. The mean coordination counts an atom's neighbours, which lie within 1.18 times the sum of the covalent radii. The neighbours are counted in the same way. The rest are means over small cells, which the potential quenched faster. r²SCAN-D3 in the DFT code relaxed the atoms without spin, in a cell whose volume the potential had set, and HSE06 was run on the result. A gap lies between a cell's highest filled and lowest empty levels at Γ. The gap without tail states leaves about four orbitals per hundred atoms out of each band. The formation energy is from the elements' crystals, with no correction. The quench is many orders of magnitude faster than any real melt's, and the glass has no hydrogen or pores, so a deposited film may be denser or lighter. This composition may crystallise or unmix when it is really melted. In tests r²SCAN-D3 lowered the potential's resting cells by 20 to 75 meV/atom, so the potential's structures are approximate.", "check_against_measurements": {"summary": "This method's density was compared with 44 bulk chalcogenide glasses. It was 5% low on average and 12% low at worst, and a change between any two was off by 4.4% (root mean square). Between like glasses of one series it did no better than keeping the volume of an atom constant. The error follows the composition, for a reason that is unchecked. Ge–As–Se glasses with at most 25% Ge and at least 60% Se were 6 to 10% too light and GeS₂ 12%, while selenides with 33 to 40% Ge were within 2%, glasses with Ga within about 3%, and tellurides 0 to 5% too light. The number density is the same quantity over the known mean mass, so it has the same errors. No deposited film was compared, and nor was any gap, formation energy or coordination number.", "properties": {"density": {"bar": "met", "least_change_taken_as_resolved": "13%"}, "number density": {"bar": "met", "least_change_taken_as_resolved": "13%"}}}, "density_g_per_cm3": {"mean": 3.993, "standard_error": 0.009}, "atoms_per_nm3": {"mean": 33.602, "standard_error": 0.075}, "mean_coordination": {"mean": 2.784, "standard_error": 0.005}, "formation_energy_ev_per_atom": {"mean": -0.266, "standard_error": 0.004}, "r2scan_gap_ev": {"mean": 0.84, "standard_error": 0.116}, "r2scan_gap_without_tail_states_ev": {"mean": 1.72, "standard_error": 0.045}, "hse06_gap_ev": {"mean": 1.149, "standard_error": 0.129}, "hse06_gap_without_tail_states_ev": {"mean": 2.114, "standard_error": 0.049}, "each_glass_density_g_per_cm3": [3.908, 4.0, 3.977, 4.047, 4.027, 4.057, 3.977, 4.005, 4.0, 3.98, 3.984, 4.034, 3.963, 3.968, 3.972, 3.988], "neighbours": {"Ge": {"Ge": {"number": 0.362, "distance_angstrom": 2.516}, "Sb": {"number": 0.785, "distance_angstrom": 2.731}, "Si": {"number": 0.008, "distance_angstrom": 2.502}, "S": {"number": 0.622, "distance_angstrom": 2.323}, "Se": {"number": 1.919, "distance_angstrom": 2.463}}, "Sb": {"Ge": {"number": 0.428, "distance_angstrom": 2.731}, "Sb": {"number": 1.408, "distance_angstrom": 2.941}, "Si": {"number": 0.001, "distance_angstrom": 2.748}, "S": {"number": 0.268, "distance_angstrom": 2.506}, "Se": {"number": 1.077, "distance_angstrom": 2.672}}, "Si": {"Ge": {"number": 0.007, "distance_angstrom": 2.502}, "Sb": {"number": 0.001, "distance_angstrom": 2.748}, "Si": {"number": 0.012, "distance_angstrom": 2.515}, "S": {"number": 2.13, "distance_angstrom": 2.14}, "Se": {"number": 1.858, "distance_angstrom": 2.29}}, "S": {"Ge": {"number": 0.371, "distance_angstrom": 2.323}, "Sb": {"number": 0.293, "distance_angstrom": 2.506}, "Si": {"number": 1.375, "distance_angstrom": 2.14}}, "Se": {"Ge": {"number": 0.701, "distance_angstrom": 2.463}, "Sb": {"number": 0.721, "distance_angstrom": 2.672}, "Si": {"number": 0.735, "distance_angstrom": 2.29}}}, "small_cells": {"asked": 6, "relaxed": 6, "with_hse06": 6, "whose_relaxation_ended_early": 0, "with_crystalline_order": 0}, "run_times": ["a learned potential's quench at 0.5 K/ps in LAMMPS, 4 melts to a run, 4 runs (399 to 401 atoms): 5,772 to 7,921 s each on 4 vCPUs (AMD EPYC).", "a learned potential's quench of 6 small cells in LAMMPS (80 atoms): 246 s on 4 vCPUs (AMD EPYC).", "r²SCAN-D3 relaxation, 6 runs (80 to 83 atoms): 152 to 400 s each on 16 vCPUs (Intel Xeon).", "r²SCAN-D3 single point, 6 runs (80 to 83 atoms): 10 to 37 s each on 16 vCPUs (Intel Xeon).", "HSE06 single point, 6 runs (80 to 83 atoms): 38 to 71 s each on 16 vCPUs (Intel Xeon)."]}